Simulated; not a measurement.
{"formula": "Ga2Se3", "space_group": "I4_1md", "property": "surface energy and band edges", "of": {"face": "(1 1 0)", "termination": "half a plane of Ga2Se2, with Se at 1.30 Å beneath it as cut"}, "method": {"name": "r²SCAN+rVV10 on a slab, with HSE06 for the band edges that are marked so", "program": "dft", "known_error": "In our tests on ten faces, ionisation energies were on average 0.4 eV off in HSE06 and 0.8 in r²SCAN, and up to 1.1 and 1.7 too low (MgO), and seven faces' affinities 0.3 and 0.4 eV off on average, and up to 0.9 and 1.2; the surface energy is untested."}, "notes": ["The cut leaves half of one plane on each side, and a face that ends in a whole plane can have very different values.", "The cut breaks 7.3 Ga–Se (2.46 Å) bonds per nm², for the two new faces together.", "The slab is bare and stoichiometric. A learned potential (PET-OMat) chose its cut and starting positions, from which r²SCAN+rVV10 relaxed it, with its middle held. A reconstruction may have been missed.", "The remaining notes are on the crystal's structure and ground state.", "The gap in r²SCAN+rVV10 is typically 20 to 30% too narrow, by our tests."], "caution": "Some of these results are doubtful; see the notes after them.", "values": {"surface_energy_J_per_m2": 0.48, "ionisation_energy_eV": 5.78, "electron_affinity_eV": 3.5, "ionisation_energy_hse06_eV": 6.04, "electron_affinity_hse06_eV": 3.23, "gap_at_face_eV": 2.28, "tensile_surface_stress_averaged_over_directions_N_per_m": 0.0, "outer_atoms_move_out_from_slab_middle_A": {"Se": -0.14, "Ga": -0.66}}, "structure": {"cell": {"a": 7.072, "c": 10.95}, "sites": [["Ga", "8b", 0, 0.2328, 0], ["Se", "4a", 0, 0, 0.6212], ["Se", "8b", 0, 0.2454, 0.22]], "relaxed_in": "r²SCAN+rVV10", "starting_structure": "a calculated one from the Open Quantum Materials Database", "slab": {"atoms": 40, "thickness_A": 20.0, "surface_cell": {"a": 7.42, "b": 7.42, "gamma": 95.2}}}, "ground_state": {"method": "r²SCAN+rVV10", "program": "dft", "energy_above_hull_meV_per_atom": 27, "magnetic_order": "none"}, "notes_on_the_results": {"notes": ["Relaxing forms new Ga–Se bonds of 2.45 Å in place of severed ones.", "It moves Ga atoms by up to 1.3 Å, so the values are of a face that has rearranged, and may no longer end as it was cut.", "The remaining notes are on the crystal's structure and ground state.", "The crystal lies 27 meV per atom above another structure of this formula, a measured one (COD 2020137) in space group Cc."]}, "run_times": {"this_property": ["The learned potential PET-OMat, first guess at the structure, which DFT may not use (10 atoms): 9 s on 4 vCPUs (AMD EPYC).", "The learned potential PET-OMat, screening and relaxations of candidate slabs, 3 runs (at most 128 atoms): from 68 s (1 face) to 5.6 min (12 faces) on 16 vCPUs (AMD EPYC), summing to 8.2 min.", "r²SCAN+rVV10 relaxation in a fixed cell, 7 runs (cell with vacuum): from 33 s (30 atoms, 9 k-points, 6 steps) to 12 min (80 atoms, 15 k-points, 11 steps) on 16 vCPUs, summing to 23 min.", "r²SCAN+rVV10 single point, 17 runs: from 14 s (40 atoms, 2 k-points, cell with vacuum) to 6.2 min (80 atoms, 40 k-points, cell with vacuum) on 16 vCPUs (AMD EPYC), summing to 31 min.", "r²SCAN+rVV10 single point, 5 runs: from 11 s (10 atoms, 45 k-points) to 27 s (20 atoms, 30 k-points) on 4 vCPUs (AMD EPYC), summing to 96 s.", "r²SCAN+rVV10 single point with band energies, 3 runs (cell with vacuum): from 58 s (40 atoms, 9 k-points, bands at 20 k-points) to 9.3 min (80 atoms, 40 k-points, bands at 17 k-points) on 16 vCPUs (AMD EPYC), summing to 13 min.", "r²SCAN+rVV10 single point with band energies, 2 runs (10 atoms, bands at 1 k-point): 10 s (3×3×3 k-mesh) and 14 s (75 k-points) on 4 vCPUs (AMD EPYC).", "HSE06 single point with band energies (10 atoms, 75 k-points, bands at 3 k-points): 30 s on 16 vCPUs (AMD EPYC).", "HSE06 single point, 3 runs (cell with vacuum): from 47 s (30 atoms, 4 k-points) to 11 min (60 atoms, 6 k-points) on 16 vCPUs (AMD EPYC), summing to 12 min.", "Together these used 24 vCPU-hours.", "These runs were for 4 cuts of its faces together."]}}